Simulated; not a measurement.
{"formula": "CrMnAs2", "space_group": "Pnnm", "property": "relaxed structure and formation energy", "method": {"name": "r²SCAN", "program": "dft", "known_error": "On magnetic metals in our tests, it missed measured formation enthalpies by 0.08 eV per atom and volumes by 2% on average. Its competing phases and elements may have used any of our builds. Put on one zero, their energies agreed within 0.13 meV per atom in nine of ten, but about one magnetic run in fifty ended in another state."}, "notes": ["A learned potential took the relaxation's first steps, and DFT finished it. No distortion of lower symmetry was looked for, except any that an order of spins or orbitals brings, so the crystal may be unstable against one.", "The hull is built from a list of measured and predicted phases of these elements, in the same method. Most of those were relaxed by a learned potential and then loosely by DFT, which in a few left the potential's cell as it was.", "In our tests the cohesive energies of 22 transition metals missed by 0.4 eV per atom on average, and a compound carries its elements' errors in proportion.", "The states at the Fermi level are averaged over about 0.1 eV.", "The crystal's relaxation began in space group Pmn2_1 with 8 atoms in the primitive cell, and ended within 0.03 Å of the higher symmetry of space group Pnnm.", "Our list of phases has no other structure of this formula, so none was compared.", "r²SCAN puts the magnetic metals Cr, Fe and Co too low in energy beside many of their compounds, so one that has been made can seem unstable, most of all where that element is among its competing phases. In our tests, the formation energies of CoSb, Co₂P, Zr₂Co, HfCo₂, FeGe, FeSi and Cr₃Si lay about 0.1 to 0.2 eV per atom above measured ones, but those of Pt's alloys with Cr or Fe (CrPt₃, FePt, FePt₃ and Fe₃Pt) lay about as far below.", "r²SCAN can give a metal moments that are too large, or that the real one lacks, and can choose the wrong order."], "values": {"formation_energy_eV_per_atom": -0.437, "energy_above_hull_meV_per_atom": 0, "cohesive_energy_eV_per_atom": 3.55, "band_gap_eV": 0.0, "states_at_fermi_level_per_eV_per_atom": 0.34, "unenhanced_sommerfeld_coefficient_mJ_per_K2_per_mol_of_atoms": 0.8, "density_g_per_cm3": 6.22, "volume_Å3_per_atom": 17.13, "magnetic_order": "ferromagnetic", "kind_of_order_is_decided_in_this_method": true, "net_moment_μB_per_formula_unit": 6.72, "dimensions_of_bonding": 3, "is_polar": false, "nearest_neighbours_Å": {"Mn–As": 2.57, "Cr–As": 2.58}, "neighbours": {"Cr": "6 As at 2.58 Å and 2 Mn at 2.92 Å [CrAs₆ octahedron]", "Mn": "6 As (4 at 2.57 and 2 at 2.59 Å) and 2 Cr at 2.92 Å [MnAs₆ octahedron]", "As": "3 Mn (2 at 2.57 and 1 at 2.59 Å) and 3 Cr at 2.58 Å"}, "shortest_distances_of_other_pairs_Å": {"Cr–Cr": 3.69, "Mn–Mn": 3.69}, "lowest_mixture_of_other_formulas": [{"formula": "Cr3MnAs4", "space_group": "P2/m", "share_of_atoms": 0.667, "formation_energy_eV_per_atom": -0.418, "structure_is_from": "OQMD"}, {"formula": "MnAs", "space_group": "P6_3/mmc", "share_of_atoms": 0.333, "formation_energy_eV_per_atom": -0.446, "structure_is_from": "the Materials Project"}], "energy_above_that_mixture_meV_per_atom": -9}, "structure": {"cell": {"a": 5.84, "b": 6.367, "c": 3.686}, "sites": [["Cr", "2a", 0, 0, 0], ["Mn", "2d", 0, 0.5, 0.5], ["As", "4g", 0.2482, 0.3349, 0]], "relaxed_in": "r²SCAN", "before_relaxation": {"source": "a calculated one, made by putting other elements into a structure from the Materials Project or the Crystallography Open Database and relaxing it with the learned potential PET-OMat", "space_group": "Pmn2_1", "cell": {"a": 3.489, "b": 5.529, "c": 6.153}, "sites": [["Cr", "2a", 0, 0.245, 0], ["Mn", "2a", 0, 0.746, 0.1002], ["As", "2a", 0, 0.0513, 0.3781], ["As", "2a", 0, 0.547, 0.7195]]}}, "notes_on_the_results": {"notes": ["Through its 6 As, Cr shares faces with 2 Mn, edges with 2 Cr and 4 Mn, and corners with 8 Cr (Cr–As–Cr 131°) and 4 Mn. Through its 6 As, Mn shares faces with 2 Cr, edges with 4 Cr and 2 Mn, and corners with 4 Cr and 8 Mn (Mn–As–Mn 131°).", "The formation energy is relative to antiferromagnetic bcc Cr, antiferromagnetic δ-Mn (lower in r²SCAN than its usual form) and black As (not its usual form).", "The relaxed crystal is itself among the listed phases, one from OQMD."]}, "run_times": {"relaxation_and_ground_state": ["r²SCAN single point, 10 runs (8 atoms, spin-polarised): from 15 s (90 k-points) to 31 s (384 k-points, light settings) on 4 vCPUs (AMD EPYC), summing to 4.0 min.", "r²SCAN single point, 13 runs (spin-polarised): from 10 s (16 atoms, 112 k-points, light settings) to 45 s (32 atoms, 96 k-points, light settings) on 16 vCPUs (AMD EPYC), summing to 3.6 min.", "r²SCAN relaxation, 11 runs (spin-polarised): from 20 s (8 atoms, 280 k-points, 5 steps) to 69 s (16 atoms, 150 k-points, 6 steps) on 16 vCPUs (AMD EPYC), summing to 8.3 min.", "r²SCAN single point with band energies (8 atoms, 648 k-points, bands at 282 k-points, spin-polarised): 43 s on 16 vCPUs (AMD EPYC).", "Together these used 3.7 vCPU-hours."]}}